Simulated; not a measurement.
{"defect": "a dangling bond on Si, backed by two C and one N", "passivant": "NH₂", "place": "0.7 Å into the 4H-SiC from interface 2, 4H-SiC(11-20) under nitrided SiO₂", "stack": "nitrided SiO₂ on 4H-SiC(11-20)", "series": ["one dangling bond's passivants (at H164, a dangling bond on Si, backed by two C and one N) in a stack of nitrided SiO₂ on 4H-SiC(11-20), by the passivant", "NH₂ on the dangling bonds in a stack of nitrided SiO₂ on 4H-SiC(11-20)"], "model": "The clean cell has 251 atoms and is 10.7 × 10.1 Å in the plane. It repeats 15 Å of 4H-SiC and 12 Å of amorphous SiO₂, with no vacuum. In the plane the 4H-SiC has r²SCAN's lattice constant (a = 3.078 Å). The film is one small, fully bonded network of about 2.3 g/cm³, which stands in for the glass. Each face has seven Si–O and one C–Si bonds to the film, with six threefold N atoms in place of C. The cell is one of 48 networks that were annealed by switching bonds under a model of springs, with four H atoms on chosen sorts of site. The learned potential PET-MAD relaxed the lowest, and r²SCAN chose among eight for a low energy, a clean gap, a small field in the channel and a usual density. The cell was aged until 47 anneals and pushes with PET-MAD proposed nothing that r²SCAN put 0.01 eV lower. r²SCAN then relaxed its atoms and its period. A real interface has many local structures, and this is only one.", "method": "Plane-wave PAW DFT in our DFT code, with waves that fade out about a cutoff of 510 eV and end at 561, the one k-point (¼, ¼, ¼) and 0.01 eV of Gaussian smearing. The meta-GGA r²SCAN and the screened hybrid HSE06 each relaxed all the atoms, at a fixed lattice. The learned potential PET-MAD, which knows no charge, relaxed 12 starts of the bare defect and 62 with the passivant, and proposed their forms. Rough neutral single points, and then the relaxed states' orbitals, suggested which charges could be stable with the Fermi level between about -1.6 and 4.7 eV on HSE06's scale below. No charge past ±4 was tried, nor past ±2 in a cell that differs from the clean one only by an O atom or an added H. r²SCAN relaxed the likeliest forms, and any that were built by rule, with the charge +1, 0 or −1 when bare and +2, +1 or 0 with the passivant. In each charge that the passivated one held, it also relaxed any new form among the lowest two that another learned potential found from those forms and 32 or more distortions. For the passivated defect that search had two rounds, whose starts and forms are counted together, repeats included. The second had more and other distortions, and handed up to twice as many forms to r²SCAN. HSE06 relaxed the lowest of them, and further starts. Each charge's lowest state was then solved again with a free spin and a search for lower electronic states. A charge counts only if it stays at the defect, and its periodic images are removed by this study's own solution of Komsa and Pasquarello's model for layered dielectrics. The single points are only of the charges that HSE06 holds. So small a cell can't show a shallow level. A layer's band edges are calculated apart, in the same functional on a k-mesh, and lined up by the potential at its inner atoms. They are the bulk material's, and lack a thin layer's confinement, though a monolayer's are those of the lone sheet. A crystal's have r²SCAN's shift from spin–orbit coupling, which nothing else has, and a glass's lie in the tails of its bands. No energy has vibrations or temperature.", "known_errors": "Against 10 measured activation energies of H₂'s reaction with dangling bonds and of the H's loss, with zero-point terms, HSE06 was 0.35 eV off on average (16% of their size). That missed our marks, but beat predicting no change between like cases. The others' mean misses were: HISS 0.36 eV (17%), r²SCAN 0.39 eV (18%). At the Si and Ge of a channel, its barriers counted from H₂ in the gas were on average 0.33 eV too low (21%), and its energies to free an H atom 0.48 eV too high (18%). Some of the measured barriers count from H₂ dissolved in the oxide, which could move that first error by 0.1 eV (6%) either way. Those are all in Si, SiGe, SiC or SiO₂, and no other material's, passivant's or step's energy was checked. r²SCAN's anharmonic X–H stretches were on average 2.6% from 12 measured ones, some of them on free surfaces. That failed our check, as it did no better between like cases than predicting no change. Against 10 measured levels of dangling bonds at Si and SiC under SiO₂, HSE06 was 0.58 eV off on average (28% of the gap). That failed our check, as it did no better between like cases than predicting no change. On Si its +1/0 levels were on average 0.31 eV too low (28%), and its 0/−1 levels 0.13 eV too high (12%). On SiC those of a C adatom over a second-layer C, which may not be the measured centre, were 2.01 eV too high (62%). On the hollow site, which was tried afterwards, its +1/0 level was 0.43 eV too low (13%), and its 0/−1 level 0.92 eV too high (28%). Against 46 measured levels of main-group defects in bulk crystals, placed in the middle of such stacks' channels, HSE06 gave a value for 43, and was 0.13 eV off on average (7% of the gap). That missed our marks, but beat predicting no change between like cases. Against 24 measured levels of transition metals placed likewise, HSE06 was 0.18 eV off on average (13% of the gap). That passed our check. Against 9 measured levels in insulators, which are less surely assigned, HSE06 gave a value for 7, and was 0.54 eV off on average (8% of the insulator's calculated gap), mostly too low. That missed our marks, but beat predicting no change between like cases. Against 36 measured valence offsets at insulators, HSE06 was 0.73 eV off on average (36% of their size), mostly too low. That missed our marks, but beat predicting no change between like cases. HSE06's isotropic hyperfine couplings were a median of 22% from 9 measured ones. That missed our marks, but beat predicting no change between like cases. A 4×4 k-mesh moved r²SCAN's formation energies of seven defects by up to 0.03 eV (about 1%) in a stack on Si that is 12 Å wide, and a Si vacancy's by 0.18 eV (about 5%) in one of 11 Å. The search for forms had one round unless the method says two, and it can miss a lower one, above all in a glass. After one round, a harder search put some charge over 0.1 eV lower in r²SCAN in 18 of 70 random defects, by 0.55 eV on average (19% of those formation energies) and up to 1.3. After two, a third round did so in 8 of 50 others, by 0.47 eV on average (23% of those formation energies) and up to 1.0. A state with fewer than two unpaired electrons had our DFT code's light search for lower electronic states, and its standard one lowered none of 180 such states. In 139 defects, VASP's r²SCAN levels on the same structures differed by 0.02 eV on average (0.8% of the first layer's HSE06 gap). In 73 cases drawn at random, a wider search from another seed found a passivated form over 0.1 eV lower in r²SCAN for 21, by up to 3.44 eV (74% of its binding energy). In 69 cases, VASP's r²SCAN binding energy on the same structures differed by 0.03 eV on average (0.5%).", "notes": ["The stack was built round an H atom at this site, so a larger passivant may have less room than one that was there as the insulator grew.", "In each charge the search preferred forms in which the passivant stays as a cap on that atom. One with other bonds can be lower.", "With the passivant: None of the other charges that were tried gave HSE06 a deep level in that range. This cell can't show a shallow level.", "With the passivant: The defect may have further levels in its own layer's wider gap, since a charge whose orbital lies in the bands of 4H-SiC can't be kept on it here.", "With the passivant: In charge 0 it lies 0.5 Å into the amorphous SiO₂ from interface 2, 4H-SiC(11-20) under nitrided SiO₂."], "conventions": "Edges, levels and orbitals count from each functional's own valence edge of 4H-SiC, where that layer comes nearest to the bare defect. A built-in field makes that edge vary with depth, which moves any energy that changes the charge. A binding energy is what it takes to remove the passivant, and a reaction energy is negative where passivation gives energy off. An energy at an edge or at mid-gap has the Fermi level there in 4H-SiC, and each defect in its lowest held charge. Atoms keep their numbers in the clean stack, added ones follow those, and z runs across the layers. Each near atom is at its periodic image nearest the defect, so a bond may cross the cell's edge. An IAO charge is an atom's charge in our DFT code's intrinsic atomic orbitals.", "band_edges_eV": {"HSE06": {"4H-SiC": {"valence": 0.0, "conduction": 3.13}, "amorphous SiO₂": {"valence": -2.6, "conduction": 4.88}}, "HISS": {"4H-SiC": {"valence": 0.0, "conduction": 3.67}, "amorphous SiO₂": {"valence": -2.97, "conduction": 5.57}}, "TASK": {"4H-SiC": {"valence": 0.0, "conduction": 2.96}, "amorphous SiO₂": {"valence": -2.42, "conduction": 6.07}}, "r²SCAN": {"4H-SiC": {"valence": 0.0, "conduction": 2.6}, "amorphous SiO₂": {"valence": -2.16, "conduction": 4.2}}, "G₀W₀ from HSE06, in the bulk crystal, on HSE06's scale, with no like correction to the defect's levels": {"known_error": "G₀W₀'s edges aren't shown to be better than the hybrids'. It has no vertex terms or vibrations, its gap of Si is 1.41 eV, or 26% over the 1.12 measured at room temperature, and a start from r²SCAN made seven crystals' gaps 6 to 15% narrower.", "4H-SiC": {"valence": -0.68, "conduction": 3.01}}}, "binding_energy_eV": {"against a free NH₂ radical": {"with both in charge 0": {"HSE06": 4.22, "HISS": 4.37, "r²SCAN": 4.28}, "at the valence edge": {"HSE06": 2.81, "HISS": 2.71, "r²SCAN": 3.35}, "at mid-gap": {"HSE06": 4.22, "HISS": 4.37, "r²SCAN": 4.28}, "at the conduction edge": {"HSE06": 3.85, "HISS": 3.93, "r²SCAN": 4.05}}}, "reaction_energy_at_mid-gap_eV": {"exchanging atoms with N₂ molecules and H₂ molecules": {"HSE06": -2.74, "HISS": -3.02, "r²SCAN": -2.79}, "from NH₃, giving off 1/2 H₂": {"HSE06": -1.63, "HISS": -1.8, "r²SCAN": -1.8}}, "effect on the gap of 4H-SiC": {"bare, it has a deep level in the gap; with the passivant, it is neutral across the gap": ["HSE06", "HISS", "r²SCAN"]}, "lowest_held_charges_as_the_Fermi_level_rises_through_that_gap": {"bare": {"HSE06": ["+1", "0", "−1"], "HISS": ["+1", "0", "−1"], "TASK": ["+1", "0", "−1"], "r²SCAN": ["+1", "0", "−1"]}, "passivated": {"HSE06": ["0"], "HISS": ["0"], "r²SCAN": ["0"]}}, "charge_transition_levels_eV": {"bare": {"+1/0": {"HSE06": 1.41, "HISS": 1.66, "TASK": 1.07, "r²SCAN": 0.93}, "0/−1": {"HSE06": 2.77, "HISS": 3.23, "TASK": 2.63, "r²SCAN": 2.37}}, "passivated": "No deep level was found."}, "agreement_of_the_functionals": {"spread_of_the_binding_energy_at_mid-gap": "0.15 eV, or 4% of HSE06's binding energy", "all_give_the_reaction_with_the_elements_one_sign": true, "all_give_one_effect_on_the_gap": true}, "bare_at_mid-gap_in_HSE06": [{"charge": "0", "net_spin_moment_mu_B": 1, "atoms": [{"atom": "Si1", "bonds_angstrom": {"N2": 1.78, "C20": 1.91, "C8": 1.935}, "bond_angles_degrees": [106.2, 108.5, 115.8], "iao_charge": 0.86, "iao_charge_in_the_clean_stack": 1.02}], "largest_move_of_a_host_atom_angstrom": {"within 5 Å": 0.01, "beyond": 0.01}, "hirshfeld_spins": {"Si1": 0.6}, "hyperfine_couplings_MHz": [{"atom": "Si1", "isotope": "Si-29", "isotropic": -722.8, "principal_values": [-861.8, -653.7, -652.9]}, {"atom": "C20", "isotope": "C-13", "isotropic": 35.4, "principal_values": [29.4, 29.8, 47.1]}, {"atom": "C8", "isotope": "C-13", "isotropic": 34.1, "principal_values": [28.0, 28.3, 46.1]}, {"atom": "Si21", "isotope": "Si-29", "isotropic": -26.0, "principal_values": [-31.3, -23.6, -23.0]}], "localised_orbitals": [{"eV": 0.82, "spin": "up", "filling": 1.0, "share_on_the_near_atoms": 0.86, "largest_shares": {"Si1": 0.5, "C20": 0.09, "C8": 0.08}}, {"eV": 3.35, "spin": "down", "filling": 0.0, "share_on_the_near_atoms": 0.79, "largest_shares": {"Si1": 0.46}}], "included_correction_for_periodic_images_eV": 0.0}], "passivated_in_HSE06": [{"charge": "0", "net_spin_moment_mu_B": 0, "atoms": [{"atom": "N252", "bonds_angstrom": {"H253": 1.004, "H254": 1.004, "Si1": 1.675}, "bond_angles_degrees": [112.9, 117.7, 121.4], "iao_charge": -0.93}, {"atom": "H253", "bonds_angstrom": {"N252": 1.004}, "iao_charge": 0.3}, {"atom": "H254", "bonds_angstrom": {"N252": 1.004}, "iao_charge": 0.3}, {"atom": "Si1", "bonds_angstrom": {"N252": 1.675, "N2": 1.769, "C20": 1.894, "C8": 1.937}, "bond_angles_degrees": [103.3, 104.7, 108.2, 108.3, 115.1, 116.5], "iao_charge": 1.29, "iao_charge_in_the_clean_stack": 1.02}], "new_bonds_angstrom": {"Si1–N252": 1.68, "N252–H253": 1.0, "N252–H254": 1.0}, "largest_move_of_a_host_atom_angstrom": {"within 5 Å": 0.1, "beyond": 0.04}, "included_correction_for_periodic_images_eV": 0.0, "near_atoms_angstrom": {"N252": [-0.19, 0.05, -0.08], "H253": [-0.59, -0.87, -0.18], "H254": [-0.04, 0.5, -0.97], "Si1": [0.82, 0.33, 1.22], "N2": [0.77, 2.09, 1.41], "C20": [-0.07, -0.45, 2.7], "C8": [2.6, -0.44, 1.12], "O245": [1.34, -1.57, -2.07], "O229": [0.89, 0.91, -2.66], "O207": [-1.89, -2.33, -0.09], "O210": [-1.47, 2.61, -0.27], "Si11": [-0.83, 2.81, 1.22], "N16": [-2.95, -0.45, 1.47], "Si177": [2.02, -0.23, -2.68], "O197": [-2.45, -0.84, -2.3], "N6": [0.88, -3.04, 1.4], "Si179": [-2.15, -2.3, -1.69], "Si15": [-2.79, -2.19, 1.27], "Si178": [-0.16, 1.54, -3.71], "O239": [-0.8, 2.73, -2.86], "Si17": [1.7, 2.71, 2.75], "Si33": [0.8, 0.18, 4.27], "Si21": [3.46, 0.17, 2.75]}}], "hydrogen's_vibrations_in_r²SCAN": {"charge": "0", "stretches_with_only_that_bond's_atoms_moving_per_cm": [{"bond": "N252–H254", "length_angstrom": 1.006, "with_H": {"harmonic": 3609, "anharmonic_fundamental": 3453}, "with_D": {"harmonic": 2637, "anharmonic_fundamental": 2553}}]}, "higher_forms_with_the_passivant": {"charge 0": {"r²SCAN": [{"eV_higher": 0.04, "net_spin_moment_mu_B": 0, "new_bonds_angstrom": {"Si1–N252": 1.68, "N252–H253": 1.0, "N252–H254": 1.01}}]}}, "charges_tried_and_not_held_with_the_passivant": {"HSE06": {"+1": "a hole lay in the stack's own filled states, wholly or in part"}, "r²SCAN": {"+2": "a hole lay in the stack's own filled states, wholly or in part", "+1": "a hole lay in the stack's own filled states, wholly or in part"}}, "run_times": ["r²SCAN relaxation in our DFT code, 5 runs (250 to 251 atoms): 35 to 96 s each on 16 vCPUs (AMD EPYC).", "search of the defect's forms with the learned potential PET-MAD, 3 runs (250 to 253 atoms): 278 to 883 s each on 16 vCPUs (AMD EPYC, Intel Xeon).", "r²SCAN single point with a search for lower states in our DFT code, 4 runs (250 to 251 atoms): 76 to 328 s each on 16 vCPUs (AMD EPYC, Intel Xeon).", "r²SCAN rough single points on the proposed forms in our DFT code, 5 runs (250 to 253 atoms): 52 to 83 s each on 16 vCPUs (AMD EPYC, Intel Xeon, Intel Xeon 6975P-C).", "HSE06 relaxation in our DFT code (251 atoms): 246 s on 16 vCPUs (AMD EPYC).", "HSE06 single point with a search for lower states in our DFT code, 4 runs (250 to 251 atoms): 25 to 39 s each on one H200.", "HSE06 relaxation in our DFT code, 3 runs (250 atoms): 13 to 22 s each on one H200.", "HISS single point with a search for lower states in our DFT code, 4 runs (250 to 251 atoms): 39 to 83 s each on one H200.", "TASK single point with a search for lower states in our DFT code, 4 runs (250 to 251 atoms): 71 to 154 s each on 16 vCPUs (AMD EPYC).", "r²SCAN relaxation in our DFT code, 14 runs (253 atoms): 10 to 27 s each on one H100.", "relaxations with a learned potential, and not DFT, 2 runs (253 atoms): 8 to 10 s each on one shared H100.", "r²SCAN single point with a search for lower states in our DFT code (253 atoms): 11 s on one H100.", "HSE06 relaxation in our DFT code, 2 runs (253 atoms): 13 to 37 s each on one H100.", "HSE06 single point with a search for lower states in our DFT code (253 atoms): 26 s on one H100.", "HISS single point with a search for lower states in our DFT code (253 atoms): 40 s on one H100.", "r²SCAN displacements of hydrogen in our DFT code (253 atoms): 257 s on 16 vCPUs (Intel Xeon 6975P-C)."]}